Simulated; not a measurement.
{"formula": "Sc8CAs3Se4", "space_group": "R-3m", "property": "relaxed structure and formation energy", "method": {"name": "r²SCAN", "program": "dft", "known_error": "On compounds other than oxides and halides in our tests, it missed measured formation enthalpies by 0.06 eV per atom and volumes by 1.6% on average. Its competing phases and elements may have used any of our builds. Put on one zero, their energies agreed within 0.13 meV per atom in nine of ten, but about one magnetic run in fifty ended in another state."}, "notes": ["A learned potential took the relaxation's first steps, and DFT finished it. No distortion of lower symmetry was looked for, except any that an order of spins or orbitals brings, so the crystal may be unstable against one.", "The hull is built from a list of measured and predicted phases of these elements, in the same method. Most of those were relaxed by a learned potential and then loosely by DFT, which in a few left the potential's cell as it was.", "In our tests the cohesive energies of 22 transition metals missed by 0.4 eV per atom on average, and a compound carries its elements' errors in proportion.", "The states at the Fermi level are averaged over about 0.1 eV.", "A label such as Sc1 counts that element's sites, in the structure's order.", "Our list of phases has no other structure of this formula, so none was compared."], "structure": {"cell": {"a": 7.584, "c": 18.797}, "sites": [["Sc", "6c", 0, 0, 0.2543], ["Sc", "18h", 0.1519, 0.8481, 0.0727], ["C", "3a", 0, 0, 0], ["As", "9e", 0.5, 0, 0], ["Se", "3b", 0, 0, 0.5], ["Se", "9d", 0.5, 0, 0.5]], "relaxed_in": "r²SCAN", "before_relaxation": {"source": "a calculated one from the Alexandria database", "space_group": "R-3m", "cell": {"a": 7.611, "c": 18.864}, "sites": [["Sc", "6c", 0, 0, 0.2542], ["Sc", "18h", 0.1512, 0.8488, 0.0725], ["C", "3a", 0, 0, 0], ["As", "9e", 0.5, 0, 0], ["Se", "3b", 0, 0, 0.5], ["Se", "9d", 0.5, 0, 0.5]]}}, "values": {"formation_energy_eV_per_atom": -1.641, "energy_above_hull_meV_per_atom": 31, "cohesive_energy_eV_per_atom": 5.3, "band_gap_eV": 0.0, "states_at_fermi_level_per_eV_per_atom": 0.39, "unenhanced_sommerfeld_coefficient_mJ_per_K2_per_mol_of_atoms": 0.92, "density_g_per_cm3": 4.85, "volume_Å3_per_atom": 19.51, "magnetic_order": "none", "dimensions_of_bonding": 3, "is_polar": false, "nearest_neighbours_Å": {"Sc–C": 2.42, "Sc–As": 2.65, "Sc–Se": 2.74}, "neighbours": {"Sc1": "3 As at 2.65 Å and 3 Se at 2.74 Å [ScAs₃Se₃ octahedron]", "Sc2": "1 C at 2.42 Å, 2 As at 2.67 Å, 3 Se (2 at 2.74 and 1 at 2.97 Å) and 4 Sc (2 at 3.38 and 2 at 3.46 Å) [ScCAs₂Se₃ octahedron, angles 83 to 96°]", "C": "6 Sc at 2.42 Å", "As": "6 Sc (2 at 2.65 and 4 at 2.67 Å)", "Se1": "6 Sc at 2.97 Å", "Se2": "6 Sc at 2.74 Å"}, "lowest_mixture_of_other_formulas": [{"formula": "Sc2AsSe", "space_group": "P6_3/mmc", "share_of_atoms": 0.75, "formation_energy_eV_per_atom": -1.767, "structure_is_from": "Alexandria"}, {"formula": "Sc2CSe", "space_group": "P6_3/mmc", "share_of_atoms": 0.25, "formation_energy_eV_per_atom": -1.387, "structure_is_from": "OQMD"}], "energy_above_that_mixture_meV_per_atom": 31}, "notes_on_the_results": {"notes": ["Through its 3 As and 3 Se, Sc1 shares edges with 12 Sc, and corners with 6 Sc (Sc–As/Se–Sc 180°). Through its 1 C, 2 As and 3 Se, Sc2 shares edges with 12 Sc, and corners with 6 Sc (Sc–C/As/Se–Sc 180°).", "The formation energy is relative to hcp Sc (ferromagnetic in r²SCAN, unlike the real metal; the moments lower that metal by about 40 meV per Sc atom), graphite, black As (not its usual form) and trigonal Se.", "No lower state came from starting with parallel spins."]}, "run_times": {"relaxation_and_ground_state": ["The learned potential PET-MAD, first guess at the structure, which DFT may not use (16 atoms): 12 s on 4 vCPUs (Intel Xeon).", "r²SCAN single point, 2 runs (16 atoms): 10 s (5×5×5 k-mesh, light settings) and 13 s (3×3×3 k-mesh, spin-polarised) on 4 vCPUs (AMD EPYC).", "r²SCAN single point, 3 runs (16 atoms): from 8 s (5×5×5 k-mesh, spin-polarised, light settings) to 18 s (9×9×9 k-mesh) on 16 vCPUs (AMD EPYC), summing to 37 s.", "r²SCAN relaxation (16 atoms, 5×5×5 k-mesh, 5 steps): 12 s on 16 vCPUs (AMD EPYC).", "r²SCAN single point with band energies (16 atoms, 196 k-points, bands at 101 k-points): 18 s on 16 vCPUs (AMD EPYC).", "Together these used 20 vCPU-minutes."]}}